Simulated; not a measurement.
{"formula": "Ca2FeIr2", "space_group": "Immm", "property": "band gap", "method": {"name": "HSE06, without phonons or spin–orbit coupling", "program": "dft", "known_error": "In our tests HSE06 closed several narrow gaps, of up to 0.3 eV, and an optical one of 0.75 eV. A zero can also be false where the real crystal has a lower symmetry."}, "notes": ["The remaining notes are on the crystal's structure and ground state.", "r²SCAN puts the magnetic metals Cr, Fe and Co too low in energy beside many of their compounds, so one that has been made can seem unstable, most of all where that element is among its competing phases.", "r²SCAN can give a metal moments that are too large, or that the real one lacks, and can choose the wrong order."], "values": {"band_gap_eV": 0.0}, "structure": {"cell": {"a": 4.151, "b": 5.33, "c": 9.101}, "sites": [["Ca", "4i", 0, 0, 0.2978], ["Fe", "2b", 0, 0.5, 0.5], ["Ir", "4g", 0, 0.2629, 0]], "relaxed_in": "r²SCAN", "starting_structure": "a calculated one from the Alexandria database"}, "ground_state": {"method": "r²SCAN", "program": "dft", "energy_above_hull_meV_per_atom": 11, "band_gap_eV": 0.0, "band_gap_with_spin_orbit_eV": 0.0, "magnetic_order": "antiferromagnetic"}, "run_times": {"this_property": ["HSE06 single point with band energies (10 atoms, 84 k-points, bands at 14 k-points, spin-polarised): 73 s on 16 vCPUs (AMD EPYC).", "HSE06 single point (10 atoms, 84 k-points, spin-polarised): 43 s on 16 vCPUs (AMD EPYC).", "Together these used 31 vCPU-minutes."]}}